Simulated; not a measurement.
{"formula": "NaSrBO3", "space_group": "P2_1/c", "property": "band gap", "method": {"name": "HSE06, without phonons or spin–orbit coupling, but for the values that name the coupling", "program": "dft"}, "values": {"band_gap_eV": 5.68, "gap_type": "direct", "valence_top_at": "Γ", "conduction_bottom_at": "Γ", "least_direct_gap_eV": 5.68, "band_gap_with_spin_orbit_eV": 5.68}, "structure": {"cell": {"a": 5.32, "b": 9.24, "c": 6.033, "beta": 100.67}, "sites": [["Na", "4e", 0.2432, 0.2415, 0.4648], ["Sr", "4e", 0.2537, 0.5858, 0.2832], ["B", "4e", 0.2523, 0.5808, 0.7612], ["O", "4e", 0.0705, 0.645, 0.8647], ["O", "4e", 0.2275, 0.0607, 0.1882], ["O", "4e", 0.4599, 0.6581, 0.7175]], "relaxed_in": "r²SCAN", "starting_structure": "a calculated one from the Materials Project"}, "ground_state": {"method": "r²SCAN", "program": "dft", "energy_above_hull_meV_per_atom": 0, "band_gap_eV": 4.6, "magnetic_order": "none"}, "notes_on_the_results": {"notes": ["Spin–orbit coupling doesn't change the gap in r²SCAN on this structure, and so is taken not to change HSE06's."], "on_the_method": {"known_error": "In our tests on crystals other than halides to which it gave 4 to 6 eV, HSE06 missed 14 measured band gaps by 0.4 eV on average, nearly always too narrow, and 28 edges of absorption by as much, either way."}}, "run_times": {"this_property": ["HSE06 single point with band energies (24 atoms, 18 k-points, bands at 8 k-points): 30 s on 16 vCPUs (AMD EPYC).", "r²SCAN+SOC single point with band energies (24 atoms, 32 k-points, with a search for the band edges over many further k-points): 25 s on 16 vCPUs (AMD EPYC).", "Together these used 15 vCPU-minutes.", "Of these, the runs added for a study of the band edges with spin–orbit coupling (methods run: r²SCAN+SOC) used 6.7 vCPU-minutes.", "A calculation may also rest on runs that weren't added for it."]}}